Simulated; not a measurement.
{"formula": "Ba6P2Br3Cl", "space_group": "C2/m", "property": "Bader charges", "method": {"name": "r²SCAN+rVV10, with Bader's analysis of the density", "program": "our DFT code", "known_error": "In our tests on over 100 crystals, our DFT code's and VASP's mean charges of an element differed by 0.01 e in the median, and by about 0.3 e at most, in perchlorates, where our DFT code's match a calculation with all the electrons."}, "notes": ["A Bader charge is not an oxidation state: in a salt it's usually smaller, and in an alloy it also counts how the atoms share the space.", "Our own script averages the atoms' charges, and gives any maximum of the density on a bond between two like atoms of a non-metal or metalloid to those atoms.", "Electrons between the atoms, as in an electride, count as an atom's unless the density has a maximum there."], "structure": {"cell": {"a": 20.293, "b": 4.626, "c": 9.283, "beta": 104.79}, "sites": [["Ba", "4i", 0.1642, 0, 0.6006], ["Ba", "4i", 0.1738, 0, 0.0651], ["Ba", "4i", 0.493, 0, 0.2537], ["P", "4i", 0.3373, 0, 0.1754], ["Br", "2a", 0, 0, 0], ["Br", "4i", 0.3341, 0, 0.6678], ["Cl", "2c", 0, 0, 0.5]], "relaxed_in": "r²SCAN+rVV10", "starting_structure": "a calculated one from the Alexandria database"}, "values": {"mean_charges_e": {"Ba": 1.28, "P": -1.96, "Br": -0.93, "Cl": -0.97}, "mean_basin_volumes_Å3": {"Ba": 30.2, "P": 42.3, "Br": 40.8, "Cl": 33.0}}, "ground_state": {"method": "r²SCAN+rVV10", "program": "our DFT code", "energy_above_hull_meV_per_atom": 18, "magnetic_order": "none"}, "run_times": {"this_property": ["Our DFT code, r²SCAN+rVV10 single point with Bader charges (12 atoms, 240 k-points): 24 s on 16 vCPUs (Intel Xeon)."]}}